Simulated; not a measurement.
{"formula": "Ti6RhPt5", "space_group": "C2/m", "property": "electric field gradients and quadrupole couplings", "method": {"name": "r²SCAN", "program": "dft", "known_error": "These runs use the DFT code's usual PAW data, as the ground state did."}, "notes": ["The gradients are for atoms at rest. Vzz is the tensor's principal value of largest size. A coupling is the size of eQVzz/h, for the isotope's tabulated quadrupole moment Q (Stone, IAEA, INDC(NDS)-0833, 2021). A site's number counts its element's sites in the structure's order.", "Spin–orbit coupling is left out, which can move the gradients at and beside Pt. In our tests it moved some heavy elements' by next to nothing, and Bi's in Bi₂Se₃ by over half.", "The gradients are those of the magnetic state, whose order, uneven filling of the orbitals or slight distortion can give a site a gradient or an asymmetry that the structure's symmetry forbids. Where it makes a site's atoms differ, the largest is given. An NQR line leaves out the hyperfine field of that order, which would split it.", "The remaining notes are on the crystal's structure and ground state.", "r²SCAN can give a metal moments that are too large, or that the real one lacks, and can choose the wrong order."], "caution": "Some of these results are doubtful; see the notes after them.", "values": {"sites": {"Ti1": {"Vzz_1e21_V_per_m2": 0.42, "asymmetry": 0.18, "isotope": "49Ti", "quadrupole_coupling_size_MHz": 2.52, "highest_NQR_line_MHz": 0.538}, "Ti2": {"Vzz_1e21_V_per_m2": 0.51, "asymmetry": 0.33, "isotope": "49Ti", "quadrupole_coupling_size_MHz": 3.06, "highest_NQR_line_MHz": 0.649}, "Rh": {"Vzz_1e21_V_per_m2": -2.07, "asymmetry": 0.87}, "Pt1": {"Vzz_1e21_V_per_m2": -5.18, "asymmetry": 0.85, "Vzz_axis": "along b (towards a neighbouring Rh)"}, "Pt2": {"Vzz_1e21_V_per_m2": 4.54, "asymmetry": 0.68, "Vzz_axis": "along b (towards a neighbouring Pt)"}, "Pt3": {"Vzz_1e21_V_per_m2": -5.15, "asymmetry": 0.54, "Vzz_axis": "at 47° to its shortest bond (to Ti)"}}}, "structure": {"cell": {"a": 13.646, "b": 5.656, "c": 4.751, "beta": 92.58}, "sites": [["Ti", "4g", 0, 0.248, 0], ["Ti", "8j", 0.1655, 0.2489, 0.6627], ["Rh", "2c", 0, 0, 0.5], ["Pt", "2d", 0, 0.5, 0.5], ["Pt", "4i", 0.1666, 0, 0.1644], ["Pt", "4i", 0.3338, 0, 0.8347]], "relaxed_in": "r²SCAN", "starting_structure": "a calculated one from the Alexandria database"}, "ground_state": {"method": "r²SCAN", "program": "dft", "energy_above_hull_meV_per_atom": 18, "magnetic_order": "antiferromagnetic"}, "notes_on_the_results": {"notes": ["At Pt1, a coarser mesh of k-points changes the gradient by 6%.", "By Löwdin's projections in the DFT code, Pt1's d orbitals hold 8.90 electrons, and dxy + dx²−y² − (dxz + dyz)/2 − dz² is −0.01, with z along the axis of Vzz; Pt2's d orbitals hold 8.90 electrons, and dxy + dx²−y² − (dxz + dyz)/2 − dz² is +0.01, with z along the axis of Vzz; Pt3's d orbitals hold 8.91 electrons, and dxy + dx²−y² − (dxz + dyz)/2 − dz² is −0.02, with z along the axis of Vzz. These counts move charge from anions to cations, so they compare only between sites with like neighbours, and to about 0.03 electron. A positive imbalance makes Vzz more positive, but uneven p orbitals, which aren't counted, often outweigh it.", "The gradient at Pt1, Pt2 and Pt3 is what is left of large parts that cancel.", "At Ti1, Ti2 and Rh, a coarser mesh of k-points may change the gradient by up to a quarter, or by 0.04 × 10²¹ V/m² where it is small.", "We haven't compared a gradient at Pt1, Pt2 and Pt3 with measurement, so the known error doesn't cover it.", "Where the asymmetry is near 1, Vzz's sign and axis say little."]}, "run_times": {"this_property": ["r²SCAN single point with electric field gradients (24 atoms, 576 k-points, spin-polarised): 4.2 min on 16 vCPUs (Intel Xeon).", "r²SCAN single point with electric field gradients on a coarser k-mesh as a check (24 atoms, 270 k-points, spin-polarised): 4.5 min on 16 vCPUs (Intel Xeon).", "r²SCAN single point (24 atoms, 288 k-points, spin-polarised): 76 s on 16 vCPUs (AMD EPYC).", "Together these used 2.7 vCPU-hours."]}}